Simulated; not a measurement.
{"formula": "Ag2CdGeTe4", "space_group": "I-4", "property": "surface energy and band edges", "of": {"face": "(1 1 0)", "termination": "half a plane of AgCd, with Te at 0.11 Å beneath it as cut"}, "method": {"name": "r²SCAN+rVV10 on a slab", "program": "dft"}, "notes": ["The cut leaves half of one plane on each side, and a face that ends in a whole plane can have very different values.", "The cut breaks 7.1 Ag–Te (2.75 to 2.80 Å) and 3.6 Cd–Te (2.81 Å) bonds per nm², for the two new faces together.", "The slab is bare and stoichiometric. A learned potential (PET-OMat) chose its cut and starting positions, from which r²SCAN+rVV10 relaxed it, with its middle held.", "The values leave out spin–orbit coupling.", "The remaining notes are on the crystal's structure and ground state.", "The ground state's two gaps alone don't show whether spin–orbit coupling has inverted the bands.", "r²SCAN+rVV10 puts Cu's and Ag's filled d levels too high, so such a compound's gap is typically 0.6 to 1.1 eV too narrow, and can close.", "With spin–orbit coupling a gap in r²SCAN+rVV10 is usually too narrow, unless the bands are inverted, so it needn't be nearer the real one than the gap without."], "caution": "Some of these results are doubtful; see the notes after them.", "structure": {"cell": {"a": 6.387, "c": 12.422}, "sites": [["Ag", "2a", 0, 0, 0], ["Ag", "2c", 0, 0.5, 0.25], ["Cd", "2b", 0, 0, 0.5], ["Ge", "2d", 0, 0.5, 0.75], ["Te", "8g", 0.2334, 0.2579, 0.8699]], "relaxed_in": "r²SCAN+rVV10", "starting_structure": "a calculated one, made by putting other elements into a structure from the Materials Project or the Crystallography Open Database and relaxing it with the learned potential PET-OMat", "slab": {"atoms": 80, "thickness_A": 22.6, "surface_cell": {"a": 9.03, "b": 12.42, "gamma": 90.0}}}, "values": {"surface_energy_J_per_m2": null, "ionisation_energy_eV": null, "electron_affinity_eV": null}, "ground_state": {"method": "r²SCAN+rVV10", "program": "dft", "energy_above_hull_meV_per_atom": 6, "magnetic_order": "none"}, "notes_on_the_results": {"notes": ["More than 3.5 Å below the face, neighbouring atoms move 0.5 Å against each other as the slab relaxes, so it may no longer be a piece of this crystal. So its figures are unreliable, and none is given as a value."], "on_the_method": {"known_error": "None applies, since it gives no value."}}, "run_times": {"this_property": ["The learned potential PET-OMat, first guess at the structure, which DFT may not use (8 atoms): 11 s on 4 vCPUs (AMD EPYC).", "The learned potential PET-OMat, screening and relaxations of candidate slabs, 5 runs (at most 128 atoms): from 67 s (1 face) to 6.1 min (14 faces) on 16 vCPUs, summing to 13 min.", "r²SCAN+rVV10 single point, 37 runs: from 15 s (24 atoms, 6 k-points, cell with vacuum) to 6.6 min (80 atoms, 25 k-points, cell with vacuum) on 16 vCPUs (AMD EPYC), summing to 65 min.", "r²SCAN+rVV10 single point, 9 runs: from 22 s (8 atoms, 120 k-points) to 9.4 min (16 atoms, 432 k-points) on 4 vCPUs, summing to 27 min.", "r²SCAN+rVV10 relaxation in a fixed cell, 9 runs (cell with vacuum): from 45 s (24 atoms, 9 k-points, 6 steps) to 4.3 min (80 atoms, 6 k-points, 8 steps) on 16 vCPUs (AMD EPYC), summing to 16 min.", "HSE06 single point with band energies (8 atoms, 75 k-points, bands at 1 k-point): 27 s on 16 vCPUs (AMD EPYC).", "HSE06 single point (8 atoms, 75 k-points): 47 s on 16 vCPUs (AMD EPYC).", "r²SCAN+rVV10 single point with band energies (8 atoms, 75 k-points, bands at 1 k-point): 12 s on 4 vCPUs (AMD EPYC).", "r²SCAN+rVV10 single point with band energies, 3 runs (cell with vacuum): from 1.7 min (40 atoms, 15 k-points, bands at 17 k-points) to 5.0 min (80 atoms, 12 k-points, bands at 12 k-points) on 16 vCPUs (AMD EPYC), summing to 8.5 min.", "HSE06 single point, 3 runs (24 atoms, cell with vacuum): from 1.7 min (6 k-points) to 2.5 min (9 k-points) on 16 vCPUs (AMD EPYC), summing to 6.1 min.", "Together these used 31 vCPU-hours.", "These runs were for 10 cuts of its faces together."]}}